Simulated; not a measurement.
{"formula": "Sc12Ni6Pt", "space_group": "Im-3", "property": "magnetic ground state among collinear orders", "method": {"name": "r²SCAN", "program": "dft", "known_error": "On metals with no moment on V to Ni or in an f shell in our tests, it told rightly whether a magnet has a net moment or is an antiferromagnet in 4 of 7, gave moments to 7 of 18 that have no magnetic order, and made weak magnets' moments several times too large. Its competing phases and elements may have used any of our builds. Put on one zero, their energies agreed within 0.13 meV per atom in nine of ten, but about one magnetic run in fifty ended in another state."}, "notes": ["The moments are spins alone, and a site's is that within a sphere whose radius is about 0.4 of its atom's shortest bond.", "The values with spin–orbit coupling rest on a further run, with no atom moved and the spins started along c. All the others leave it out."], "caution": "Some of these results are doubtful; see the notes after them.", "structure": {"cell": {"a": 8.895}, "sites": [["Sc", "24g", 0, 0.1846, 0.2928], ["Ni", "12e", 0.132, 0, 0.5], ["Pt", "2a", 0, 0, 0]], "relaxed_in": "r²SCAN", "starting_structure": "a calculated one from the Alexandria database"}, "values": {"magnetic_order": "ferromagnetic", "kind_of_order_is_decided_in_this_method": false, "net_moment_μB_per_formula_unit": 3.8, "magnetisation_T": 0.13, "site_moments_μB": {"Sc": 0.11, "Ni": 0.05}, "spin_polarisation_at_fermi_level_percent": -41, "with_spin_orbit": {"net_spin_moment_μB_per_formula_unit": 3.57}, "without_it_on_the_same_k_points": {"net_spin_moment_μB_per_formula_unit": 3.87}, "list_of_orders": [{"order": "parallel spins", "energy_meV_per_magnetic_atom": 0}, {"order": "no moments", "energy_meV_per_magnetic_atom": 9.5}]}, "ground_state": {"method": "r²SCAN", "program": "dft", "energy_above_hull_meV_per_atom": 53}, "notes_on_the_results": {"notes": ["By their coarse meshes of k-points, the list's energies can be several meV off.", "The polarisation is averaged over about 0.1 eV, and is negative since it favours the minority spin.", "The magnetic order is undecided, since a rougher run with opposed spins, which are slight within the atomic spheres, ended near or below parallel spins and wasn't followed up. The values are for the lowest of the other states. DFT often gives a metal weak moments that the real one lacks, so this one's may not be real.", "No state is clearly lower than this one, of those found from nine collinear starts. The list's distances and energies, per Sc, are from rougher runs with fewer k-points, on the structure relaxed from parallel spins. With the full k-points, and relaxed only where that promised a gain, the best other state lies 9.3 meV per Sc higher. One rougher run, whose opposed spins are slight within the atomic spheres, ended 3.2 meV per Sc above parallel spins, and isn't counted among the other states. So parallel spins may lead by less or not at all."]}}